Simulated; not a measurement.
{"formula": "Fr2CeAgCl6", "space_group": "Fm-3m", "property": "relaxed structure and formation energy", "method": {"name": "r²SCAN+U (U = 1 eV on Ce)", "program": "dft", "known_error": "On oxides and halides of Ce and uranium in our tests, it missed measured formation enthalpies by 0.04 eV per atom on average."}, "notes": ["A learned potential took the relaxation's first steps, and DFT finished it. No distortion of lower symmetry was looked for, except any that an order of spins or orbitals brings, so the crystal may be unstable against one.", "The values with spin–orbit coupling rest on a further run, with no atom moved and the spins started along c. All the others leave it out.", "The hull is built from a list of measured and predicted phases of these elements, in the same method. Most of those were relaxed by a learned potential and then loosely by DFT, which in a few left the potential's cell as it was.", "The energies of the metals with a U, and of O₂, F₂ and Cl₂, each have a shift that is fitted to measured formation enthalpies.", "Our list of phases has no other structure of this formula, so none was compared.", "Nearly all the compounds of Fr from which the hull is built are copies of like elements' compounds, so a missing competing phase is likelier than usual.", "Francium has no stable isotope, so this crystal is radioactive.", "The electrons with a U may settle in several states, and this is the lowest that a search found in this cell. The moment on Ce is the spin alone, without the orbital moment, which opposes the spin and is usually larger.", "The formation energy isn't corrected for spin–orbit coupling.", "In our tests on UO₂, CeO₂ and CeF₃, the gap in r²SCAN+U was about 1 to 3 eV too narrow (against the measured gaps in Chen and Kaltsoyannis, J. Phys. Chem. C 126, 11426, 2022; Lukens et al., Chemical Science, 2023; and Itoh et al., Journal of Luminescence, 2009).", "r²SCAN+U can choose the wrong magnetic order, or give one to a crystal that really has none."], "caution": "Some of these results are doubtful; see the notes after them.", "values": {"formation_energy_eV_per_atom": -2.137, "energy_above_hull_meV_per_atom": 0, "band_gap_eV": 2.09, "gap_is_direct": true, "least_direct_gap_eV": 2.09, "density_g_per_cm3": 4.56, "volume_Å3_per_atom": 33.03, "magnetic_order": "ferromagnetic", "kind_of_order_is_decided_in_this_method": false, "net_moment_μB_per_formula_unit": 1.0, "band_gap_with_spin_orbit_eV": 2.05, "dimensions_of_bonding": 3, "is_polar": false, "nearest_neighbours_Å": {"Ag–Cl": 2.74, "Ce–Cl": 2.75, "Fr–Cl": 3.88}, "neighbours": {"Fr": "12 Cl at 3.88 Å [FrCl₁₂ cuboctahedron]", "Ag": "6 Cl at 2.74 Å [AgCl₆ octahedron]", "Ce": "6 Cl at 2.75 Å [CeCl₆ octahedron]", "Cl": "1 Ag at 2.74 Å, 1 Ce at 2.75 Å and 4 Fr at 3.88 Å"}, "lowest_mixture_of_other_formulas": [{"formula": "Fr2CeCl5", "space_group": "Pnma", "share_of_atoms": 0.8, "formation_energy_eV_per_atom": -2.501, "structure_is_by_analogy": true}, {"formula": "AgCl", "space_group": "Fm-3m", "share_of_atoms": 0.2, "formation_energy_eV_per_atom": -0.63, "structure_is_from": "the Materials Project"}], "energy_above_that_mixture_meV_per_atom": -10}, "structure": {"cell": {"a": 10.973}, "sites": [["Fr", "8c", 0.25, 0.25, 0.25], ["Ag", "4a", 0, 0, 0], ["Ce", "4b", 0.5, 0.5, 0.5], ["Cl", "24e", 0.2495, 0, 0]], "relaxed_in": "r²SCAN+U (U = 1 eV on Ce)", "before_relaxation": {"source": "a guess, made by putting other elements into another crystal's structure, with its cell estimated from like compounds, by learned potentials and a fit to DFT's volumes", "space_group": "Fm-3m", "cell": {"a": 11.039}, "sites": [["Fr", "8c", 0.25, 0.25, 0.25], ["Ag", "4a", 0, 0, 0], ["Ce", "4b", 0.5, 0.5, 0.5], ["Cl", "24e", 0.249, 0, 0]]}}, "notes_on_the_results": {"notes": ["Another state ties with parallel spins, which are shown by convention.", "Through its 6 Cl, Ag shares corners with 6 Ce. Through its 6 Cl, Ce shares corners with 6 Ag. That count leaves out Fr.", "The formation energy is relative to bcc Fr (a calculated form, as the solid has never been made), fcc Ag, Ce's fitted energy and Cl₂'s fitted energy.", "The relaxed crystal is itself among the listed phases, one built by analogy with a form of Cs₂AgCeCl₆.", "The magnetic order is undecided, since the lowest states are too close to rank with confidence. The spins lie 7.8 Å or more apart and hardly couple, so they would be paramagnetic at all but the lowest temperatures.", "Occupations of the f shells' natural orbitals, out of 1 for each spin, with U = 1 eV on Ce: Ce, majority 1.00, 0.04 × 3, 0.01 × 3 and minority 0.02 × 3, 0.01 × 3, 0.00.", "The band gap is direct, at L. Both edges of the gap belong to the majority spin. The valence bands are as high at W, to within 0.01 eV."]}, "run_times": {"relaxation_and_ground_state": ["The learned potential PET-MAD, first guess at the structure, which DFT may not use (10 atoms): 11 s on 4 vCPUs (Intel Xeon).", "r²SCAN+U single point, 10 runs: from 14 s (10 atoms, 16 k-points, light settings) to 76 s (20 atoms, 16 k-points, spin-polarised, light settings) on 4 vCPUs (Intel Xeon), summing to 5.8 min.", "r²SCAN+U single point (20 atoms, 64 k-points, spin-polarised): 41 s on 16 vCPUs (Intel Xeon).", "r²SCAN+U search for the lowest filling of the orbitals, 2 runs (10 atoms, 2×2×2 k-mesh, spin-polarised, light settings): 16 s to 2.2 min each on 4 vCPUs (Intel Xeon).", "r²SCAN+U relaxation (10 atoms, 3×3×3 k-mesh, spin-polarised, 5 steps): 80 s on 4 vCPUs (Intel Xeon).", "r²SCAN+U single point with band energies, 3 runs (10 atoms, spin-polarised): from 40 s (16 k-points, bands at 11 k-points) to 56 s (128 k-points, bands at 20 k-points) on 4 vCPUs (Intel Xeon), summing to 2.5 min.", "r²SCAN+U+SOC single point with band energies (10 atoms, 16 k-points, bands at 11 k-points): 82 s on 16 vCPUs (Intel Xeon).", "Together these used 82 vCPU-minutes."]}}